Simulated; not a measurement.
{"formula": "Li2PbNiO4", "space_group": "Imma", "property": "refractive index and optical absorption", "method": {"name": "r²SCAN+U by independent particles, moved to HSE06's gap, without excitons, local fields, phonons or spin–orbit coupling", "program": "dft", "known_error": "We have no test on magnets, and in our tests on 54 other crystals with direct gaps over 1.2 eV, it missed the refractive index measured below the gap by 3% on average."}, "notes": ["In a magnet one shift for all transitions is crude, and those within an ion's own shell, which colour many such crystals, are missing. If p, d or f levels of Pb form a band edge, spin–orbit coupling mixes them, which can brighten a weak or forbidden transition, though not one that parity forbids, and can shrink the spread between polarisations.", "The onsets share the error of HSE06's gap. In our tests on 44 magnetic insulators of 3d metals, HSE06 missed the measured gap, mostly an edge of absorption, by 0.7 eV on average, and was usually too wide.", "The remaining notes are on the crystal's structure and ground state.", "In our tests on oxides of divalent Mn or Ni, the gap in r²SCAN with a U was mostly too narrow, by up to 1.8 eV.", "r²SCAN+U can choose the wrong magnetic order, or give one to a crystal that really has none."], "values": {"refractive_index_at_long_wavelengths": 2.07, "electronic_permittivity": 4.29, "refractive_index_at_589_nm": 2.14, "refractive_index_at_589_nm_by_polarisation": {"along a": 2.11, "along b": 2.12, "along c": 2.2}, "birefringence_at_long_wavelengths": 0.078, "birefringence_at_589_nm": 0.086, "abbe_number": null, "onset_of_direct_absorption_at_1_per_μm_eV": 3.4, "onset_above_band_gap_eV": 1.09, "onset_of_direct_absorption_at_10_per_μm_eV": 3.9, "direct_absorption_at_589_nm_per_μm": 0, "efficiency_of_an_ideal_solar_cell_0.5_μm_thick_by_direct_absorption_percent": 2.0}, "structure": {"cell": {"a": 6.148, "b": 6.377, "c": 8.517}, "sites": [["Li", "4a", 0, 0, 0], ["Li", "4c", 0.25, 0.25, 0.25], ["Pb", "4b", 0, 0, 0.5], ["Ni", "4d", 0.25, 0.25, 0.75], ["O", "8h", 0, 0.0202, 0.748], ["O", "8i", 0.2507, 0.25, 0.9989]], "relaxed_in": "r²SCAN+U (U = 2.4 eV on Ni)", "starting_structure": "a calculated one from the Alexandria database"}, "ground_state": {"method": "r²SCAN+U", "program": "dft", "energy_above_hull_meV_per_atom": 20, "magnetic_order": "antiferromagnetic"}, "notes_on_the_results": {"notes": ["Every transition is moved up by 0.94 eV, which makes the least direct gap 2.31 eV, as in HSE06. That is also its band gap.", "The transition across r²SCAN+U's least direct gap is forbidden or nearly so: its Kane energy 2|p|²/m is under 0.01 eV. The first transition at that point whose mean Kane energy is 1 eV or more lies 1.23 eV higher.", "Direct absorption that is under 1 per μm, but can still matter in a thick piece, begins at the least direct gap of 2.31 eV.", "Some polarisation reaches 1 per μm at 3.35 eV, and at 3.66 eV all of them do, a spread of 0.30 eV. By axis, it is first reached at 3.35 eV along a, 3.48 eV along b and 3.66 eV along c.", "Up to 9 eV, the mean ε₂, smoothed by 0.1 eV, has peaks of 3.7 at 5.5 eV and 4.1 at 6.3 eV.", "The mean index rises by 0.0621 from 656 to 486 nm, for an Abbe number of 18.4, which doesn't count, since the crystal absorbs at or near those wavelengths.", "Sunlight (AM1.5G) offers 8.8 mA/cm² above the band gap of 2.31 eV, of which a film 500 nm thick on a mirror, with no reflection at its front, absorbs 1.1. With only the radiative loss of a perfect absorber with that gap, a film's efficiency would be 2.0%."]}, "run_times": {"this_property": ["HSE06 single point with band energies (32 atoms, 24 k-points, bands at 3 k-points, spin-polarised): 61 s on 16 vCPUs (Intel Xeon).", "r²SCAN+U single point with independent-particle optics (32 atoms, 108 k-points, 224 bands, k·p interpolation between the k-points, spin-polarised): 98 s on 16 vCPUs (Intel Xeon).", "r²SCAN+U single point with independent-particle optics (32 atoms, 108 k-points, 1 k-point for the optics, 59 empty bands, spin-polarised): 86 s on 16 vCPUs (Intel Xeon).", "Together these used 65 vCPU-minutes."]}}